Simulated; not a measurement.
{"formula": "Rb2AgHgBr5", "space_group": "Cmc2_1", "property": "orbital make-up of the electronic states", "method": {"name": "r²SCAN+rVV10, with Löwdin's projections of the states", "program": "our DFT code", "known_error": "In our tests on 61 crystals, our DFT code and VASP agreed within 0.05 eV on a centre and 1 point on a share nine times in ten, but another choice of orbitals often changes a share by 10 to 60% of itself, and typically moves a centre by 0.1 eV, or by 0.3 for an early metal's d and 0.7 for a metal's p."}, "notes": ["Our DFT code projects the states on free atoms' orbitals, made orthogonal by Löwdin's method, and our own script averages over energy, so counts and shares are approximate.", "A shell's centre is the mean energy of the middle 80% of its filled states, over all its element's atoms, and its marks are the means around their 10% and 90% points. Its count includes its share of the bonds, so a formally empty shell has one too.", "Energies are from the valence-band top, and states are counted down to −12 eV, or −17 for Rb 4p, Hg 5d and Br 4p. A shell may have gaps between its marks, so its centre is a mean and needn't be a level. Weight in a distant band can pull a mark far out, and the centre too.", "The shares of the highest filled and the lowest empty state are means over any states that are degenerate with them. Those within 0.3 eV can differ, since a flatter band nearby can outweigh that state.", "These states are calculated without spin–orbit coupling, which would split Br 4p, Hg 5d and Rb 4p.", "The remaining notes are on the crystal's structure and ground state.", "r²SCAN+rVV10 puts Cu's and Ag's filled d levels too high, so such a compound's gap is typically 1 to 2 eV too narrow, and can close."], "caution": "Some of these results are doubtful; see the notes after them.", "structure": {"cell": {"a": 4.368, "b": 19.703, "c": 13.31}, "sites": [["Rb", "4a", 0, 0.1195, 0], ["Rb", "4a", 0, 0.1318, 0.3784], ["Ag", "4a", 0, 0.2308, 0.7195], ["Hg", "4a", 0, 0.4185, 0.1481], ["Br", "4a", 0, 0.0365, 0.7438], ["Br", "4a", 0, 0.306, 0.3354], ["Br", "4a", 0, 0.2977, 0.0585], ["Br", "4a", 0, 0.3639, 0.6898], ["Br", "4a", 0, 0.4872, 0.9732]], "relaxed_in": "r²SCAN+rVV10", "starting_structure": "a calculated one from the Alexandria database"}, "values": {"filled_shells": {"Rb 4p": {"electrons_per_atom": 6.0, "centre_eV": -9.54, "lower_mark_eV": -9.6, "upper_mark_eV": -9.4}, "Ag 4d": {"electrons_per_atom": 9.9, "centre_eV": -1.91, "lower_mark_eV": -3.0, "upper_mark_eV": -0.4}, "Hg 5d": {"electrons_per_atom": 10.0, "centre_eV": -6.26, "lower_mark_eV": -6.6, "upper_mark_eV": -5.0}, "Br 4p": {"electrons_per_atom": 5.6, "centre_eV": -1.82, "lower_mark_eV": -3.6, "upper_mark_eV": -0.6}}, "shares_within_0.3_eV_of_the_valence_band_top_percent": {"Br 4p": 61, "Ag 4d": 37, "the rest": 2}, "shares_within_0.3_eV_of_the_conduction_band_bottom_percent": {"Br 4p": 34, "the rest": 66}, "shares_of_the_highest_filled_state_percent": {"Br 4p": 61, "Ag 4d": 38, "the rest": 1}, "shares_of_the_lowest_empty_state_percent": {"Br 4p": 30, "the rest": 70}}, "ground_state": {"method": "r²SCAN+rVV10", "program": "our DFT code", "energy_above_hull_meV_per_atom": 22, "magnetic_order": "none"}, "notes_on_the_results": {"notes": ["The highest energy at which Rb 4p holds most of the states is −9.41 eV, and the next band begins 2.70 eV above that.", "The rest of the states lies in shells that aren't named, such as most elements' outer s, or in no orbital, as between the atoms. At the conduction-band bottom it is so large that the named shells are a poor description. Most metals' empty p shells aren't projected on, so their neighbours' counts and shares take in part of that weight."]}, "run_times": {"this_property": ["Our DFT code, r²SCAN+rVV10 single point with density of states (18 atoms, 108 k-points, 845-point k-mesh for the density of states): 74 s on 16 vCPUs (AMD EPYC)."]}}